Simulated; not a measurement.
{"formula": "Ba2GdAmO6", "space_group": "Fm-3m", "property": "altermagnetism and spin splitting", "method": {"name": "r²SCAN", "program": "dft", "known_error": "Its classing of a given order agreed with a second analysis for all 137 antiferromagnets in our tests, so it is as sure as the calculated order and structure."}, "notes": ["These values belong to the calculated collinear order, which may well not be the real one, and another order would have others.", "The values leave out spin–orbit coupling.", "The remaining notes are on the crystal's structure and ground state.", "Nearly all the compounds of Am from which the hull is built are copies of like elements' compounds, so a missing competing phase is likelier than usual.", "A partly filled 5f shell has several states in r²SCAN, and a calculation can end in one that is up to 0.1 eV per atom above the lowest, with another gap and another ranking of the magnetic orders. In our tests against measurement, r²SCAN bound trivalent americium too weakly, by about 0.8 eV for each Am atom, and tetravalent by 0.4. So it can make americium divalent where it really isn't.", "The moments on americium are the spins alone, without the orbital moment, which opposes the spin and is usually as large or larger. The real moments on americium, and their order, may be quite different, or they may vanish.", "r²SCAN puts the filled 5f levels of americium too high and the empty ones too low, so the real gap may be much wider than r²SCAN's, as it was by 1.5 to 2 eV in our tests of three dioxides.", "With spin–orbit coupling a gap in r²SCAN is usually too narrow, so it needn't be nearer the real one than the gap without.", "r²SCAN can choose the wrong magnetic order, or give one to a crystal that really has none."], "values": {"is_altermagnet": false, "largest_spin_moment_within_a_sphere_μB": 6.82}, "structure": {"cell": {"a": 8.731}, "sites": [["Ba", "8c", 0.25, 0.25, 0.25], ["Gd", "4a", 0, 0, 0], ["Am", "4b", 0.5, 0.5, 0.5], ["O", "24e", 0.2575, 0, 0]], "relaxed_in": "r²SCAN", "starting_structure": "a guess, made by putting other elements into another crystal's structure, with its cell estimated from like compounds, by learned potentials and a fit to DFT's volumes"}, "ground_state": {"method": "r²SCAN", "program": "dft", "energy_above_hull_meV_per_atom": 0, "magnetic_order": "antiferromagnetic"}, "notes_on_the_results": {"notes": ["In the calculated order, Am spins are opposed in half of the Am–Am pairs at 6.17 Å and in all at 8.73 Å. In the calculated order, Gd spins are opposed in half of the Gd–Gd pairs at 6.17 Å and in all at 8.73 Å. The real crystal's pattern can be another.", "It isn't an altermagnet, since a translation takes one spin's atoms to the other's, which makes the two spins' bands the same at every k-point. None of the orders that were searched is one."]}}